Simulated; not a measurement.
{"formula": "MgAg", "space_group": "Pm-3m", "property": "the elastic constants, and the bulk, shear and Young's moduli", "method": {"name": "small strains, starting from the crystal as relaxed in rev-vdW-DF2", "program": "VASP 6.6.1", "run_in": "rev-vdW-DF2", "as_run": ["VASP strained the relaxed crystal, in rev-vdW-DF2."], "in_general": "The cell is strained slightly along each independent direction, its atoms are relaxed, and the elastic constants are read from the stresses, in the ground state's own method and magnetic order. The moduli are Hill's means for a dense polycrystal at 0 K. They say how a perfect crystal gives at first, and nothing of when it yields or breaks. Our DFT code, VASP or ABINIT gives the forces and stresses, and our own scripts fit the constants to them. Outside our DFT code they also relax the atoms, and they correct VASP's stress for its cutoff."}, "notes": ["VASP strained the relaxed crystal, in rev-vdW-DF2."], "caution": "Some of these results are doubtful; see the notes after them.", "structure": {"cell": {"a": 3.308}, "sites": [["Mg", "1a", 0, 0, 0], ["Ag", "1b", 0.5, 0.5, 0.5]], "relaxed_in": "rev-vdW-DF2", "starting_structure": "a measured one from the Crystallography Open Database"}, "values": {"bulk_modulus_in_GPa": 68, "shear_modulus_in_GPa": 29, "Young's_modulus_in_GPa": 76}, "notes_on_the_results": {"notes": ["Elastic constants in GPa (atoms relaxed under strains of about 2%): C₁₁ = 85.5, C₁₂ = 59.6, C₄₄ = 49.5.", "A polycrystal, by Hill's mean: bulk modulus 68.2 GPa, shear modulus 29.1 GPa, Young's modulus 76.4 GPa, Poisson's ratio 0.31. The crystal is so anisotropic that the mean is only a rough guide, since Reuss's and Voigt's bounds put the shear modulus between 23.3 and 34.9 GPa."]}, "run_times": {"this_calculation": ["The learned potential PET-OMat, finite-difference Hessian to precondition DFT's relaxation, 2 runs (2 atoms): 1 s each on 4 vCPUs (Intel Xeon).", "VASP, rev-vdW-DF2 relaxation in a fixed cell for the elastic constants, 2 runs (2 atoms, 25×25×25 k-mesh, 1 step): 3.5 to 3.9 min each on 16 vCPUs (Intel Xeon).", "Together these used 2.0 vCPU-hours."]}}